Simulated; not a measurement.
{"formula": "KAl(CO3)(OH)2", "space_group": "Cmcm", "property": "band gap", "method": {"name": "HSE06, without phonons or spin–orbit coupling, but for the values that name the coupling", "program": "dft"}, "structure": {"cell": {"a": 6.272, "b": 11.956, "c": 5.641}, "sites": [["K", "4c", 0, 0.3419, 0.25], ["Al", "4a", 0, 0, 0], ["H", "8g", 0.2127, 0.5803, 0.25], ["C", "4c", 0, 0.788, 0.25], ["O", "4c", 0, 0.6819, 0.25], ["O", "8f", 0, 0.1584, 0.5505], ["O", "8g", 0.1998, 0.0131, 0.25]], "relaxed_in": "r²SCAN", "starting_structure": "a calculated one from the Materials Project"}, "values": {"band_gap_eV": 7.22, "gap_type": "direct", "valence_top_at": "Γ", "conduction_bottom_at": "Γ", "least_direct_gap_eV": 7.22, "band_gap_with_spin_orbit_eV": 7.22}, "ground_state": {"method": "r²SCAN", "program": "dft", "energy_above_hull_meV_per_atom": 0, "band_gap_eV": 5.99, "magnetic_order": "none"}, "notes_on_the_results": {"notes": ["Spin–orbit coupling doesn't change the gap in r²SCAN on this structure, and so is taken not to change HSE06's."], "on_the_method": {"known_error": "In our tests on 19 crystals other than halides to which it gave over 6 eV, HSE06 missed the measured gap, mostly an edge of absorption, by 0.65 eV on average, and was usually too narrow."}}, "run_times": {"this_property": ["HSE06 single point with band energies (20 atoms, 36 k-points, bands at 4 k-points): 17 s on 16 vCPUs (AMD EPYC).", "r²SCAN+SOC single point with band energies (20 atoms, 48 k-points, with a search for the band edges over many further k-points): 12 s on 16 vCPUs (AMD EPYC).", "Together these used 7.7 vCPU-minutes.", "Of these, the runs added for a study of the band edges with spin–orbit coupling (methods run: r²SCAN+SOC) used 3.2 vCPU-minutes.", "A calculation may also rest on runs that weren't added for it."]}}